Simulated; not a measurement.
{"property": "how strain changes a hop's barrier", "host": "wurtzite ZnO", "formula": "ZnO", "defect": "N on a site of O paired with a vacancy of O", "symbol": "N_O–v_O", "method": "Plane-wave PAW DFT, in a supercell of 140 sites with one k-point away from Γ, Gaussian smearing of 0.01 eV and no symmetry, at 0 K and without vibrations, dispersion or spin–orbit coupling. The starts are the lowest form and the highest saddle of the lowest path for long-range travel that a search with elastic bands had found in r²SCAN, without strain and with an older build. That path keeps the vacancy within 4.6 Å of the guest. r²SCAN relaxed the atoms to 0.005 eV/Å without strain, and to 0.01 at each strain of the series. The saddle, to twice those forces, came from a minimum-mode search that tested its curvature and order once but not its ends, and was mostly followed by relaxations across that mode and our own Newton steps along it. HSE06 and PBEsol each moved the atoms again, without strain. Each method has its own lattice and elastic constants, and its cutoff's middle is 570 eV in r²SCAN, 510 eV in HSE06 and 510 eV in PBEsol. Each relaxed cell was searched for lower electronic states. A strained one starts from the unstrained structure and magnetic order, so another form may come lower under strain. Dipoles come from the stress less the perfect supercell's, averaged over the defect's own symmetry. Charged formation energies have Kumagai and Oba's correction, with r²SCAN's static permittivity and its slope in the strain. Their dipoles take the band edge's own slope, in place of the program's estimated offset. A barrier is a plain difference of energies.", "known_error": "This kind missed its check against measurements. The main methods missed five measured migration volumes, all small, by 93% of their mean size on average. Only one was in a host with a gap, germanium, where r²SCAN has the right sign but over twice the size. No saddle's anisotropy was checked. A migration volume can depend on the supercell's size, mostly in oxides and Ge. In r²SCAN a larger supercell changed 13 of 77 migration volumes by over 10% and 0.5 Å³, with a median of 19% among those. Ten of them were among the 32 in oxides, and two among the five in Ge.", "definitions": "Strain and stress are positive in tension. The conventional cell's a lies along x and its b in the plane of x and y, and tensors are listed as xx, yy, zz, yz, xz and xy. The elastic dipole is minus the formation energy's slope in the strain, with the atoms' chemical potentials fixed. The relaxation volume is that energy's slope in the pressure, where 1 Å³ is 6.24 meV/GPa. It's the crystal's change of volume at a fixed number of sites. An atom's listed neighbours are only its nearest, and may leave out bonds that are over about a tenth longer. So these volumes and the series leave out the new site that a vacancy's atom may take elsewhere, which its formation volume and enthalpy would include. A charged defect's values depend on where its electrons go, and have the Fermi level tied to the valence band's top unless they name the conduction band. Where a strain splits either edge, dipoles and slopes take its mean. The barrier is the saddle's energy over the lowest form's, which needn't lie beside it, and leaves out the defect's formation. The migration dipole is the saddle's less the mean over the lowest form's orientations, and a positive migration volume means that pressure raises the barrier. Under biaxial strain the crystal is a film on the named plane with a free face, and under uniaxial stress a bar along the named direction with free sides, both by linear elasticity. Planes or directions that are alike in r²SCAN are listed apart where another method tells them apart. They may be alike only by chance. Otherwise that method's state has less symmetry, or a slight distortion was averaged away in r²SCAN, and then which of them is singled out is arbitrary. Slopes are for the printed orientation under each equivalent plane or direction. The series takes at each sign the one that lowers the energy most, as if the defect could turn, and does so for the form and the saddle separately, so it gives the easiest copy of this hop, which needn't be enough for long-range travel. The barrier's slopes hold only while a strain splits the lowest form's orientations by less than kT.", "notes": ["Another saddle on the path lay within 0.15 eV of this one, and could become the highest under strain.", "Another form lay within 0.15 eV of the lowest, and could fall below it under strain.", "Another path's top lay within 0.15 eV of this saddle, and could come lower under strain.", "This charge needn't be the stable one at a given Fermi level.", "Without strain, one such path runs only within one plane, or any equivalent one, and the search found none as low that spreads further."], "host_crystal": {"space_group": "P6_3mc", "a_b_c_Å": {"r²SCAN": [3.236, 3.236, 5.211], "HSE06": [3.249, 3.249, 5.221], "PBEsol": [3.23, 3.23, 5.213]}, "volume_per_atom_Å3": {"r²SCAN": 11.81, "HSE06": 11.94, "PBEsol": 11.77}, "bulk_modulus_GPa": {"r²SCAN": 150, "HSE06": 145, "PBEsol": 145}, "elastic_constants_in_r²SCAN_GPa": {"C11": 210, "C12": 130, "C13": 113, "C33": 222, "C44": 38, "C66": 40}, "band_gap_eV": {"r²SCAN": 1.26, "HSE06": 2.52, "PBEsol": 0.72}, "gap_under_pressure_meV_per_GPa": {"r²SCAN": 10.3, "HSE06": 16.1, "PBEsol": 9.9}}, "lowest_form": {"charge": 1, "net_spin_μB": 0, "structure_in_r²SCAN": {"point_group_within_0.1_Å": "m", "in_words": "One N has 4 Zn at 1.86 to 1.93 Å, and lies on a site of O, which in the perfect crystal has 4 neighbours at a mean 1.97 Å. A site of O, which in the perfect crystal has 4 neighbours at a mean 1.97 Å, is empty, with 4 Zn at 2.36 to 2.51 Å from its middle. The host's other largest moves are Zn by 0.53 Å, Zn by 0.44 Å, Zn by 0.44 Å and Zn by 0.39 Å.", "nearest_atoms_Å": ["N -0.79 0.46 1.30", "Zn -1.13 0.66 -0.52", "Zn 0.77 -0.44 1.91", "Zn -2.38 -0.45 1.94", "Zn -0.80 2.29 1.94", "Zn 0.79 -2.74 -0.52", "Zn 2.76 0.69 -0.51", "Zn 0.78 -0.47 -3.81"]}, "Bader_charges_and_volumes_in_r²SCAN": "N -1.50 e and 14.3 Å³; the perfect host's O -1.29 e and 13.1 Å³; the perfect host's Zn +1.29 e and 10.5 Å³", "elastic_dipole_eV": {"r²SCAN": [12.2, 11.9, 9.8, -0.4, 0.7, -0.3], "HSE06": [12.5, 12.2, 9.7, -0.4, 0.7, -0.3], "PBEsol": [11.8, 11.5, 9.7, -0.3, 0.6, -0.3]}, "relaxation_volume_Å3": {"r²SCAN": 12.0, "HSE06": 12.6, "PBEsol": 12.1}, "relaxation_volume_with_the_Fermi_level_at_the_conduction_band_Å3": {"r²SCAN": 13.7, "HSE06": 15.2, "PBEsol": 13.7}}, "saddle": {"charge": 1, "net_spin_μB": 0, "structure_in_r²SCAN": {"point_group_within_0.1_Å": "1", "in_words": "One N has 4 Zn at 1.84 to 1.93 Å, and lies on a site of O, which in the perfect crystal has 4 neighbours at a mean 1.97 Å. One O lies between the sites, with 2 Zn at 1.84 to 1.93 Å and 1 Zn at 2.08 Å. A site of O, which in the perfect crystal has 4 neighbours at a mean 1.97 Å, is empty, with 3 Zn at 2.07 to 2.14 Å and 1 Zn at 2.35 Å from its middle. A site of O, which in the perfect crystal has 4 neighbours at a mean 1.97 Å, is empty, with 2 Zn at 2.09 to 2.18 Å and 2 Zn at 2.38 to 2.48 Å from its middle. The host's other largest moves are Zn by 0.51 Å, Zn by 0.41 Å, Zn by 0.39 Å and O by 0.37 Å.", "nearest_atoms_Å": ["N -1.95 0.49 -1.07", "O 0.92 -0.52 0.61", "Zn -0.53 -0.53 -0.52", "Zn -1.94 2.31 -0.48", "Zn -3.55 -0.43 -0.51", "Zn -1.95 0.48 -3.00", "Zn 1.53 0.49 2.14", "Zn 2.86 -0.61 -0.16", "Zn -0.16 -2.47 2.11", "Zn -2.24 0.69 2.20", "Zn 1.29 2.72 -0.27", "Zn 1.27 0.47 -3.56", "O 3.23 -0.49 1.76"]}, "Bader_charges_and_volumes_in_r²SCAN": "N -1.50 e and 14.2 Å³; O -1.27 e and 14.9 Å³", "elastic_dipole_eV": {"r²SCAN": [12.5, 12.5, 9.9, 1.7, 4.5, 0.0], "HSE06": [12.7, 13.5, 10.1, 1.8, 4.7, -0.3], "PBEsol": [12.2, 11.9, 9.7, 1.5, 4.2, 0.0]}, "relaxation_volume_Å3": {"r²SCAN": 12.4, "HSE06": 13.3, "PBEsol": 12.4}, "relaxation_volume_with_the_Fermi_level_at_the_conduction_band_Å3": {"r²SCAN": 14.0, "HSE06": 15.9, "PBEsol": 14.0}}, "hop": {"largest_moves_between_its_ends": "O by (1.6, 1.0, -2.6) Å", "barrier_eV": {"r²SCAN": 1.52, "HSE06": 1.59, "PBEsol": 1.43}, "migration_dipole_eV": {"r²SCAN": [0.5, 0.4, 0.2, 1.7, 4.5, 0.0], "HSE06": [0.4, 1.2, 0.4, 1.8, 4.7, -0.3], "PBEsol": [0.5, 0.3, 0.0, 1.5, 4.2, 0.0]}, "migration_volume_Å3": {"r²SCAN": 0.4, "HSE06": 0.7, "PBEsol": 0.3}, "slopes_of_the_barrier": {"meV_per_%_of_biaxial_strain": {"(0 0 1)": {"r²SCAN": -7, "HSE06": -11, "PBEsol": -7}}, "meV_per_%_of_strain_under_uniaxial_stress": {"[1 0 0]": {"r²SCAN": -2, "HSE06": 2, "PBEsol": -4}, "[1 1 0]": {"r²SCAN": -1, "HSE06": -3, "PBEsol": -1}, "[0 1 0]": {"r²SCAN": -2, "HSE06": -9, "PBEsol": -1}}}, "classical_rates_with_an_assumed_prefactor_of_1e13_per_s": {"at_400_°C": {"log10_of_hops_per_s": {"r²SCAN": 1.6, "HSE06": 1.1, "PBEsol": 2.3}, "factor_at_1_GPa_of_pressure": {"r²SCAN": 0.96, "HSE06": 0.93, "PBEsol": 0.97}, "range_of_the_methods_in_decades": 1.2}}}, "agreement_of_the_methods": "Each of the defect's volumes and slopes has 3 methods. Of the 7 that aren't close to zero, they agree on every sign, and their range is a median 12% of the largest size.", "series_in_r²SCAN": {"hydrostatic_pressure": {"volume_change_%": [-1.5, 0.0, 1.5], "pressure_GPa": [2.33, 0.0, -2.17], "lowest_form": {"mean_distance_from_N_to_its_4_nearest_Zn_Å": [1.9, 1.907, 1.914], "mean_distance_from_an_empty_site_of_O_to_its_neighbours_Å": [2.38, 2.422, 2.46]}, "saddle": {"mean_distance_from_N_to_its_4_nearest_Zn_Å": [1.893, 1.9, 1.908], "mean_distance_from_an_empty_site_of_O_to_its_neighbours_less_any_that_has_left_its_site_Å": [2.196, 2.224, 2.25]}, "barrier_eV": [1.522, 1.518, 1.512]}, "biaxial_strain_on_(0 0 1)": {"strain_%": [-2.0, -1.0, 0.0, 1.0, 2.0], "stress_GPa": [-4.6, -2.27, 0.0, 2.19, 4.27], "volume_change_per_unit_strain": 0.98, "lowest_form": {"mean_distance_from_N_to_its_4_nearest_Zn_Å": [1.896, 1.901, 1.907, 1.914, 1.921], "mean_distance_from_an_empty_site_of_O_to_its_neighbours_Å": [2.365, 2.394, 2.422, 2.45, 2.477]}, "saddle": {"mean_distance_from_N_to_its_4_nearest_Zn_Å": [1.887, 1.893, 1.9, 1.908, 1.917], "mean_distance_from_an_empty_site_of_O_to_its_neighbours_less_any_that_has_left_its_site_Å": [2.185, 2.205, 2.224, 2.242, 2.261]}, "barrier_eV": [1.51, 1.52, 1.518, 1.506, 1.482]}, "uniaxial_stress_along_[1 0 0]_unless_another_is_named": {"strain_%": [-1.0, 0.0, 1.0], "stress_GPa": [-1.21, 0.0, 1.18], "volume_change_per_unit_strain": 0.26, "lowest_form": {"direction": ["[1 1 0]", null, "[1 0 0]"], "mean_distance_from_N_to_its_4_nearest_Zn_Å": [1.906, 1.907, 1.909], "mean_distance_from_an_empty_site_of_O_to_its_neighbours_Å": [2.415, 2.422, 2.429]}, "saddle": {"direction": ["[1 1 0]", null, "[1 0 0]"], "mean_distance_from_N_to_its_4_nearest_Zn_Å": [1.898, 1.9, 1.902], "mean_distance_from_an_empty_site_of_O_to_its_neighbours_less_any_that_has_left_its_site_Å": [2.218, 2.224, 2.226]}, "barrier_eV": [1.523, 1.518, 1.518]}}, "run_times": ["r²SCAN relaxation and search for lower states of the perfect supercell, in the DFT code (140 atoms): 112 s on 8 vCPUs (AMD EPYC).", "r²SCAN relaxation and search for lower states, in the DFT code (139 atoms): 200 s on 8 vCPUs (AMD EPYC).", "r²SCAN relaxations and searches for lower states under strain of the perfect supercell, in the DFT code, 4 runs (140 atoms): 156 to 310 s each on 8 vCPUs (AMD EPYC).", "r²SCAN relaxations and searches for lower states under strain, in the DFT code (139 atoms): 1,439 s on 8 vCPUs (AMD EPYC).", "r²SCAN saddle search and search for lower states, in the DFT code (139 atoms): 676 s on 8 vCPUs (AMD EPYC).", "r²SCAN saddle searches and searches for lower states under strain, in the DFT code (139 atoms): 1,336 s on 8 vCPUs (AMD EPYC).", "HSE06 relaxation and search for lower states of the perfect supercell, in the DFT code (140 atoms): 24 s on one H200.", "HSE06 relaxation and search for lower states, in the DFT code (139 atoms): 29 s on one H200.", "HSE06 saddle search and search for lower states, in the DFT code (139 atoms): 40 s on one H200.", "PBEsol relaxation and search for lower states of the perfect supercell, in the DFT code (140 atoms): 54 s on 8 vCPUs (AMD EPYC).", "PBEsol relaxation and search for lower states, in the DFT code (139 atoms): 95 s on 8 vCPUs (AMD EPYC).", "PBEsol saddle search and search for lower states, in the DFT code (139 atoms): 165 s on 8 vCPUs (AMD EPYC)."]}